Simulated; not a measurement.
{"formula": "BaTm2S4", "space_group": "Pnma", "property": "surface energy and band edges", "of": {"face": "(1 0 1)", "terminations": ["S, with Tm at 1.78 Å beneath it as cut", "S, with S at 0.43 Å, Tm at 0.56 Å, S at 0.87 Å and S at 1.30 Å beneath it as cut"]}, "method": {"name": "r²SCAN+rVV10 on a slab, with HSE06 for the band edges that are marked so", "program": "our DFT code", "known_error": "In our tests on ten faces, ionisation energies were on average 0.4 eV off in HSE06 and 0.8 in r²SCAN, and up to 1.1 and 1.7 too low (MgO), and seven faces' affinities 0.3 and 0.4 eV off on average, and up to 0.9 and 1.2; the surface energy is untested."}, "notes": ["The band edges are the crystal's own, and leave out the face's states in the gap, which either side may hold.", "The cut isn't flat, but goes round some atoms.", "The cut breaks 10.7 Ba–S (3.16 to 3.33 Å) and 5.4 Tm–S (2.72 to 2.73 Å) bonds per nm², for the two new faces together.", "The slab's two sides differ, so its energy and stress are their means, and any pair of numbers is in the order of the terminations.", "The band edges leave out the 4f levels of Tm, which may really lie in the gap and set the ionisation energy or the affinity.", "The slab is bare and stoichiometric. A learned potential (PET-OMat) chose its cut and starting positions, from which r²SCAN+rVV10 relaxed it, with its middle held. A reconstruction may have been missed.", "The remaining notes are on the crystal's structure and ground state.", "Tm is calculated as trivalent, with its 4f electrons held in the core, so their moment and levels are left out. Its PAW file is pslibrary's, regenerated with an added f projector that was set by agreement with VASP.", "Tm's empty 4f level may really lie below the conduction band, and narrow the gap.", "The gap in r²SCAN+rVV10 is usually too narrow, unless a real 4f level lies inside it."], "caution": "Some of these results are doubtful; see the notes after them.", "values": {"mean_surface_energy_J_per_m2": 0.93, "ionisation_energy_eV": [6.07, 6.42], "electron_affinity_eV": [4.03, 4.38], "ionisation_energy_hse06_eV": [6.39, 6.75], "electron_affinity_hse06_eV": [3.81, 4.17], "filled_surface_states_above_valence_top_eV": 0.3, "mean_tensile_surface_stress_averaged_over_directions_N_per_m": 0.4, "outer_atoms_move_out_from_slab_middle_A": [{"S": -0.59}, {"S": -0.24}]}, "structure": {"cell": {"a": 12.129, "b": 3.967, "c": 14.312}, "sites": [["Ba", "4c", 0.2415, 0.25, 0.1628], ["Tm", "4c", 0.0655, 0.25, 0.3916], ["Tm", "4c", 0.079, 0.25, 0.899], ["S", "4c", 0.0819, 0.25, 0.5764], ["S", "4c", 0.2933, 0.25, 0.8405], ["S", "4c", 0.3771, 0.25, 0.5232], ["S", "4c", 0.4768, 0.25, 0.283]], "relaxed_in": "r²SCAN+rVV10", "starting_structure": "a calculated one from the Materials Project", "slab": {"atoms": 84, "thickness_A": 27.8, "surface_cell": {"a": 3.97, "b": 18.76, "gamma": 90.0}}}, "ground_state": {"method": "r²SCAN+rVV10", "program": "our DFT code", "energy_above_hull_meV_per_atom": 0, "magnetic_order_without_4f_moments": "none"}, "notes_on_the_results": {"notes": ["Relaxing moves S atoms by up to 1.4 Å, so the values are of a face that has rearranged, and may no longer end as it was cut."]}, "run_times": {"this_property": ["The learned potential PET-OMat, first guess at the structure, which DFT may not use (28 atoms): 14 s on 4 vCPUs (AMD EPYC).", "The learned potential PET-OMat, screening and relaxations of candidate slabs, 3 runs (at most 128 atoms): from 74 s (1 face) to 8.1 min (13 faces) on 16 vCPUs (AMD EPYC), summing to 12 min.", "Our DFT code, r²SCAN+rVV10 relaxation in a fixed cell, 6 runs (cell with vacuum): from 22 s (28 atoms, 10 k-points, 6 steps) to 85 s (84 atoms, 5 k-points, 6 steps) on 16 vCPUs, summing to 5.5 min.", "Our DFT code, r²SCAN+rVV10 single point, 9 runs: from 13 s (28 atoms, 36 k-points) to 2.2 min (84 atoms, 12 k-points, cell with vacuum) on 16 vCPUs, summing to 7.3 min.", "Our DFT code, r²SCAN+rVV10 single point, 4 runs (28 atoms): from 23 s (4 k-points, cell with vacuum) to 52 s (24 k-points) on 4 vCPUs, summing to 2.2 min.", "Our DFT code, r²SCAN+rVV10 single point with band energies, 3 runs (12 k-points, cell with vacuum): from 86 s (56 atoms, bands at 21 k-points) to 3.5 min (84 atoms, bands at 15 k-points) on 16 vCPUs, summing to 6.6 min.", "Our DFT code, r²SCAN+rVV10 single point with band energies (28 atoms, 12 k-points, bands at 1 k-point): 22 s on 4 vCPUs (AMD EPYC).", "Our DFT code, HSE06 single point (28 atoms, 12 k-points): 2.1 min on 32 vCPUs (Intel Xeon).", "Our DFT code, HSE06 single point, 3 runs (4 k-points, cell with vacuum): from 3.5 min (28 atoms) to 23 min (56 atoms) on 16 vCPUs, summing to 31 min.", "Together these used 18 vCPU-hours.", "These runs were for 3 cuts of its faces together."]}}